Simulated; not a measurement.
{"formula": "VFeRuAl", "space_group": "F-43m", "property": "Seebeck coefficient against doping and temperature", "of": {"carriers": "electrons"}, "method": {"name": "Boltzmann equation at a constant relaxation time, on r²SCAN's bands with spin–orbit coupling", "program": "The DFT code and BoltzTraP2 26.3.1", "known_error": "In our tests on six undoped semimetals at 300 K, it had the wrong sign in four, and missed the measured coefficients by 9 to 177 μV/K. In later tests with the DFT code on ScAs and WSi₂, whose bands overlap by over 1 eV, it had the right signs, and missed their small coefficients by up to 7 μV/K. Our only test on a doped crystal whose bands overlap by over 0.1 eV in r²SCAN was Cu₃SbSe₄, which is really a semiconductor, and there it missed measured coefficients by up to 340 μV/K."}, "notes": ["BoltzTraP2 interpolated the bands from 126 k-points that symmetry leaves distinct, and misses further points near the edges by about 1 meV.", "In an intermetallic compound of a transition metal, HSE06 can make the gap far too wide.", "Each mass is that of one parabolic band with as many electrons and the same conductivity or Seebeck coefficient. Those are of the electrons alone, and count the undoped crystal's own among them.", "While one sign of carrier conducts, the coefficient depends on how the relaxation time changes with energy, and not on its length. The second set of values has scattering in proportion to the density of states, which in doped crystals missed measurements by more, nearly always falling short, and sometimes had the wrong sign. Among undoped semimetals it had the measured sign in CoSi, NbP, NbAs, TaAs and ScAs, but on r²SCAN's bands not in Fe₂VAl.", "Doping only moves the Fermi level in the static crystal's bands, which is crude at 10²¹ per cm³. Phonon drag and polarons are left out, and whether the crystal can be so doped or so heated isn't calculated.", "The remaining notes are on the crystal's structure and ground state.", "r²SCAN puts the magnetic metals Cr, Fe and Co too low in energy beside many of their compounds, so one that has been made can seem unstable, most of all where that element is among its competing phases."], "caution": "Some of these results are doubtful; see the notes after them.", "values": {"net_doping_per_cm3": [1e+18, 1e+19, 1e+20, 1e+21], "seebeck_coefficient_microvolt_per_K": {"300 K": [-4, -5, -15, -30], "600 K": [-8, -10, -22, -56], "900 K": [-6, -8, -19, -69]}, "seebeck_coefficient_with_scattering_by_density_of_states_microvolt_per_K": {"300 K": [-27, -28, -37, -4], "600 K": [-36, -37, -41, -15], "900 K": [-36, -37, -38, -23]}, "conductivity_over_relaxation_time_1e18_per_ohm_m_s": {"300 K": [17, 17, 18, 43], "600 K": [21, 21, 22, 42], "900 K": [27, 27, 27, 42]}, "undoped_seebeck_coefficient_microvolt_per_K": {"300 K": -3, "600 K": -8, "900 K": -6}, "undoped_seebeck_coefficient_with_scattering_by_density_of_states_microvolt_per_K": {"300 K": -27, "600 K": -36, "900 K": -36}, "undoped_conductivity_over_relaxation_time_1e18_per_ohm_m_s": {"300 K": 17, "600 K": 21, "900 K": 27}, "undoped_carriers_of_each_sign_per_cm3": {"300 K": 1.7e+20, "600 K": 2.3e+20, "900 K": 3.3e+20}, "fermi_level_above_the_conduction_band_bottom_eV": {"300 K": [0.13, 0.13, 0.15, 0.35], "600 K": [0.14, 0.14, 0.16, 0.34], "900 K": [0.15, 0.15, 0.16, 0.32]}, "conductivity_mass_in_electron_masses": {"300 K": [0.44, 0.44, 0.46, 0.65], "600 K": [0.5, 0.5, 0.51, 0.67], "900 K": [0.58, 0.58, 0.59, 0.73]}, "seebeck_mass_in_electron_masses": {"300 K": [0.81, 0.81, 0.83, 1.0], "600 K": [0.87, 0.87, 0.88, 1.0], "900 K": [0.94, 0.94, 0.94, 1.0]}, "highest_power_factor_over_relaxation_time_1e10_W_per_m_K2_s": {"300 K": 4.1, "600 K": 13, "900 K": 20}, "doping_at_that_power_factor_per_cm3": {"300 K": 7e+20, "600 K": 1e+21, "900 K": 1e+21}, "seebeck_coefficient_at_that_power_factor_microvolt_per_K": {"300 K": -36, "600 K": -56, "900 K": -69}, "overlap_of_these_bands_eV": 0.23}, "structure": {"cell": {"a": 5.827}, "sites": [["V", "4a", 0, 0, 0], ["Fe", "4c", 0.25, 0.25, 0.25], ["Ru", "4d", 0.75, 0.75, 0.75], ["Al", "4b", 0.5, 0.5, 0.5]], "relaxed_in": "r²SCAN", "starting_structure": "a calculated one from the Open Quantum Materials Database"}, "ground_state": {"method": "r²SCAN", "program": "dft", "energy_above_hull_meV_per_atom": 30, "magnetic_order": "none"}, "notes_on_the_results": {"notes": ["The undoped crystal's own electrons and holes change the coefficient by 10 μV/K or more up to 10²⁰ per cm³ at 300 K, up to 10²⁰ at 600 K and up to 10²¹ at 900 K, and the second set's often at heavier doping and lower temperature too. Those values hang on the overlap, and on giving electrons and holes the same relaxation time. HSE06 gives these bands a gap of 0.71 eV.", "The bands have an overlap of 0.23 eV, against an overlap of 0.20 eV without spin–orbit coupling. A narrow gap or an overlap can change much with the method, and these results with it.", "Within 0.3 eV of their bottom, the conduction bands have minima at X (3 valleys). Valleys with a barrier of under 15 meV between them count as one.", "If the real crystal has a gap, even HSE06 may leave it too narrow or closed, since the structure was relaxed without one, which can move the bonds that set it.", "The undoped values hang on the overlap, and the coefficient above all on the assumption that electrons and holes have the same relaxation time.", "The highest power factor is sought among the dopings of 10¹⁷ to 10²¹ per cm³ that give the coefficient the carriers' own sign, and leave the Fermi level within 0.5 eV of the overlap. At 600 and 900 K it is still rising at one of those limits. At 300, 600 and 900 K its coefficient is under 100 μV/K in size, so the carriers' own conduction of heat would leave a poor thermoelectric.", "The remaining notes are on the crystal's structure and ground state.", "The ground state's bands, in r²SCAN, touch or overlap only slightly, and that functional can close a real gap."]}, "run_times": {"this_property": ["r²SCAN+SOC single point with band energies, 3 runs (4 atoms, 1,024 k-points): from 19 s (bands at 64 k-points) to 24 s (bands at 63 k-points) on 4 vCPUs (Intel Xeon), summing to 63 s.", "BoltzTraP2, band interpolation and Boltzmann transport (4 atoms, 16 bands, 126 irreducible k-points): 21 s on 4 vCPUs (AMD EPYC).", "BoltzTraP2, band interpolation and search for valleys (4 atoms, 16 bands, 126 irreducible k-points): 6 s on 4 vCPUs (AMD EPYC).", "Together these used 6.0 vCPU-minutes."]}}